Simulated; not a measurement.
{"formula": "Ge5F12", "space_group": "P2_1/c", "property": "point defect", "of": {"defect": "Ge vacancy", "site_is_one_of": [["Ge", "2a", 0, 0, 0], ["Ge", "4e", 0.2014, 0.0624, 0.62], ["Ge", "4e", 0.3981, 0.6368, 0.6718]]}, "method": {"name": "r²SCAN+rVV10 supercell at one k-point, searched from several starting structures in PBEsol, corrected for its size, and set against HSE06's band edges", "program": "VASP 6.6.1, with our DFT code for the band edges and the permittivity, and pydefect 0.10.1 for the correction", "known_error": "This sort of defect wasn't checked systematically, but donors' levels deeper than 0.1 eV were 0.4 eV from measured ones on average, and anion vacancies' 0.6 eV; formation energies were 0.5 eV off for Schottky and Frenkel pairs, nearly all in halides, and a like calculation of neutral oxygen vacancies was 0.8 eV off."}, "notes": ["Charges from +2 to −2 were calculated, in a supercell of 68 atoms whose images lie 10.8 Å apart. There, at one mean-value k-point, away from Γ, VASP relaxed 19 defect structures with PBEsol, and then, with r²SCAN+rVV10, the best at each charge that the defect held. A relaxation stops, often at its first step in the second functional, once it is predicted to gain under 4 meV more in the first or 8 meV in the second, and that gain is counted. One that runs out of steps may have up to 50 meV left. The size correction (after Kumagai and Oba) uses a static permittivity of 14 to 34 by axis.", "Only the nearest neighbours are listed, so longer bonds may be left out.", "The remaining notes are on the crystal's structure and ground state.", "The gap of a halide in r²SCAN+rVV10 is typically 25 to 35% too narrow, by our tests."], "caution": "Some of these results are doubtful; see the notes after them.", "structure": {"cell": {"a": 8.325, "b": 7.559, "c": 7.678, "beta": 93.79}, "sites": [["Ge", "2a", 0, 0, 0], ["Ge", "4e", 0.2014, 0.0624, 0.62], ["Ge", "4e", 0.3981, 0.6368, 0.6718], ["F", "4e", 0.0471, 0.1343, 0.1836], ["F", "4e", 0.1394, 0.6661, 0.5887], ["F", "4e", 0.1654, 0.1035, 0.8895], ["F", "4e", 0.3347, 0.5617, 0.8809], ["F", "4e", 0.3482, 0.6204, 0.2339], ["F", "4e", 0.3744, 0.2113, 0.6608]], "relaxed_in": "r²SCAN+rVV10", "starting_structure": "a measured one from the Crystallography Open Database"}, "values": {"stable_charges": null, "transition_levels": null, "formation_energy_with_fermi_level_at_valence_band_top_eV": null, "formation_energy_with_fermi_level_in_mid_gap_eV": null}, "ground_state": {"method": "r²SCAN+rVV10", "program": "our DFT code", "energy_above_hull_meV_per_atom": 6, "magnetic_order": "none"}, "notes_on_the_results": {"notes": ["The band edges are HSE06's, by our DFT code, 5.8 eV apart. Aligned by the mean electrostatic potential, HSE06's valence-band top lies 0.42 eV below r²SCAN+rVV10's, and its conduction-band bottom 0.46 eV above r²SCAN+rVV10's, whose gap is 4.92 eV with the supercell's settings. Unless it is said below, a deep level stays put while those edges move, so its depth changes by that edge's shift.", "The defect's levels aren't settled, since at a charge of +2 the whole cell rearranged. Started from the same rearrangement, the perfect supercell gains nothing that matters in PBEsol, so the rearrangement is the defect's own, and reaches too far for this cell.", "The study goes on without counting those runs of the defect, so none of the numbers below is settled. That leaves no calculated state at a charge of +2, though one there may be stable. It may lie far lower, so any formation energy below may be far too high, and any charge beyond those that were calculated is a guess. As the Fermi level rises through the gap, the defect's charge goes from +1 to 0, then −2. (+1/0) lies 0.78 eV above the valence-band top and 5.02 eV below the conduction-band bottom. (0/−2) lies 1.96 eV above the valence-band top and 3.84 eV below the conduction-band bottom. It takes more than one electron at once (negative U), and there the charge −1 lies 0.59 eV higher.", "At a charge of 0, one F atom nearby moves 2.4 Å, and then has 1 Ge at 1.71 Å, while one other F atom moves 1.7 Å, and 4 atoms have between them formed 2 F–Ge bonds of 1.71 to 2.05 Å. At a charge of +1, with one unpaired electron and 56% of the atoms' spin on two Ge, one F atom nearby moves 2.4 Å, and then has 1 Ge at 1.71 Å, while one other F atom moves 1.7 Å, and 4 atoms have between them formed 2 F–Ge bonds of 1.71 to 1.89 Å. At a charge of −2, its 3 nearest F (at first 1.84 to 2.13 Å away) move by 0.1 to 0.3 Å outwards, and one F and one Ge have formed a bond of 2.28 Å.", "Formation energy, not settled: 0.46 eV with the Fermi level in mid-gap (1.55 eV at the valence-band top and −5.34 eV at the conduction-band bottom), under the conditions of growth that favour the defect most, with a chemical potential, counted from the element at 0 K, of 0.00 eV for Ge, in equilibrium with elemental Ge. Where the energy is below zero, the defect would form until it had moved the Fermi level. These energies put the crystal 6 meV per atom above its competing phases of other formulas, which is within the functional's error, so it is taken as level with them, which narrows the chemical potentials' range or fixes them.", "At a charge of +1 the defect can capture an electron from the conduction-band bottom, which frees 5.02 eV. Its luminescence isn't settled, since its levels aren't, so these numbers are only for information. The atoms then move, by 5.1 amu^½ Å in mass-weighted distance, and give 1.36 eV to phonons, so the emission peaks at 3.66 eV. Of that relaxation, 0.40 eV is the correction for the cell's size, mostly for the ions' polarisation beyond it. The motion and its forces are only those within the cell. By the forces that set off that motion, the phonons' mean energy is 54 meV, and so the Huang–Rhys factor is 25. That makes the band 0.64 eV wide at half its height in the cold, and 0.72 eV at 300 K. The two states' parabolas cross 2.5 eV up, which is the classical barrier to capture without light. Any error in HSE06's gap passes into these energies.", "At a charge of +2, 0 and −1 at least one starting structure didn't settle, or rearranged the whole cell, and is left out. It didn't settle on every site, so a lower one may have been missed.", "These further numbers aren't settled. A state at a charge of +2 isn't counted, since the whole cell rearranged. If it is counted, then by r²SCAN+rVV10's own states, at +2, +1, 0, −1 and −2, (+2/0) lies 1.95 eV above the valence-band top.", "The remaining notes are on the crystal's structure and ground state.", "Its volume ends 6% smaller than in the measured structure from which it began, which is beyond the usual error."]}, "run_times": {"this_property": ["Our DFT code, r²SCAN single point (34 atoms, 3×3×3 k-mesh): 17 s on 4 vCPUs (AMD EPYC).", "Our DFT code, r²SCAN single point (34 atoms, 90 k-points): 17 s on 16 vCPUs (AMD EPYC).", "Our DFT code, r²SCAN single point with band energies, 5 runs (34 atoms): from 12 s (54 k-points, bands at 4 k-points) to 23 s (3×3×3 k-mesh, bands at 75 k-points) on 16 vCPUs (AMD EPYC), summing to 88 s.", "Our DFT code, HSE06 single point with band energies (34 atoms, 12 k-points, bands at 3 k-points): 2.6 min on 16 vCPUs (AMD EPYC).", "Our DFT code, r²SCAN DFPT Γ-point phonons, permittivity and Born charges with their ground state (34 atoms, 3×3×3 k-mesh, further k-points of its own for the field's response): 1.9 min on 16 vCPUs (AMD EPYC).", "pydefect, finite-size charge corrections, 19 runs: 2 s each on 4 vCPUs, summing to 38 s.", "Its runs, timed or not, include those on the perfect crystal, and any on an element, but not those behind its hull of competing phases."]}}